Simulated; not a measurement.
{"formula": "ScSe2", "space_group": "C2/m", "property": "point defect", "of": {"defect": "Sb on Se's site", "site": ["Se", "4i", 0.459, 0, 0.7884]}, "method": {"name": "DD-RSH-CAM supercell at one k-point, with the atoms held where r²SCAN left them after a search in PBEsol, and corrected for its size", "program": "VASP 6.6.1, with our DFT code for the band gap and the permittivities, and pydefect 0.10.1 for the correction", "known_error": "Four deep acceptors' levels were 0.4 to 1.2 eV deeper than measured."}, "caution": "Some of these results are doubtful; see the notes after them.", "values": {"host_band_gap_eV": 1.08}, "structure": {"cell": {"a": 14.258, "b": 3.891, "c": 5.368, "beta": 99.61}, "sites": [["Sc", "4i", 0.1761, 0, 0.2168], ["Se", "4i", 0.1872, 0, 0.7228], ["Se", "4i", 0.459, 0, 0.7884]], "relaxed_in": "r²SCAN", "starting_structure": "a calculated one from the Alexandria database"}, "ground_state": {"method": "r²SCAN", "program": "our DFT code", "energy_above_hull_meV_per_atom": 58, "magnetic_order": "none"}, "notes_on_the_results": {"notes": ["Charges from +3 to −1 were calculated, in a supercell of 48 atoms whose images lie 9.5 Å apart. There, at one mean-value k-point, away from Γ, VASP relaxed 18 defect structures with PBEsol, and then, with r²SCAN, the best at each charge that the defect held. A relaxation stops, often at its first step in the second functional, once it is predicted to gain under 4 meV more in the first or 8 meV in the second, and that gain is counted. One that runs out of steps may have up to 50 meV left. The size correction (after Kumagai and Oba) uses a static permittivity of 12 to 24 by axis. Of two sites it is on the one that is lowest at a charge of −1, by 1.28 eV in PBEsol. Its other charges were started only there, and on another site its levels may differ.", "VASP then ran DD-RSH-CAM on three of the defect's structures and on the perfect cell, with the atoms held. Those are the states that were stable in r²SCAN or might become so, and the hybrid hasn't tested any other charge. The valence-band top is the perfect cell's highest level, moved by r²SCAN's step from its k-point to the true top, and the gap of 1.1 eV is DD-RSH-CAM's by our DFT code. DD-RSH-CAM's share of exact exchange falls from 100% at short range to 11% at long range, which is the inverse of the crystal's electronic permittivity, and is half way between at 0.4 Å.", "As the Fermi level rises through the gap, the defect's charge seems to go from +3 to +1, then −1. (+3/+1) isn't settled: at a charge of +2, its electron might trap itself in so polar a crystal, and no distortion that would trap it was calculated. Whatever that state's energy, the charges +3 and +1 cross 0.38 eV above the valence-band top and 0.69 eV below the conduction-band bottom. The charge of +1 may not be stable at all, since the state at a charge of +2 may lie lower. (+1/−1) isn't settled: at a charge of 0, a further electron may well be held like the one before it, but this method can't show by how much. Whatever that state's energy, the charges +1 and −1 cross 0.60 eV above the valence-band top and 0.48 eV below the conduction-band bottom, so the donor level is at least that deep. The charge of −1 may not be stable at all, since the state at a charge of 0 may lie lower.", "Counting from the valence-band top, the study from r²SCAN's energies, in HSE06's gap of 0.9 eV, has (+3/+1) unsettled at 0.21 eV; (+1/−1) unsettled at 0.40 eV.", "At a charge of −1, it has 2 Se at 2.59 Å and 2 Sc at 2.95 Å, where Se had 1 Se at 2.38 Å and 2 Sc at 2.73 Å, and lies 0.4 Å off the site. At a charge of +1, with two unpaired electrons and 48% of the atoms' spin on one Sb, it has 1 Se at 2.55 Å and 2 Sc at 3.09 Å, where Se had 1 Se at 2.38 Å and 2 Sc at 2.73 Å, and lies 0.4 Å off the site. At a charge of +3, it has 6 Se at 2.71 to 3.13 Å, where Se had 1 Se at 2.38 Å and 2 Sc at 2.73 Å (of which 2 Sc are now 3.38 to 4.41 Å away), and lies 2.0 Å off the site, and one Se atom has moved 1.2 Å towards the defect's site.", "Not every starting structure settled in the search for a distortion that traps a hole at a charge of −1, so a lower state at a charge of 0 may have been missed.", "Each charge's spin was chosen at a k-point that splits degenerate levels, and in PBEsol unless another came close there, so a higher one may be the true one. At a charge of +3 it has moved so far that it is really an interstitial beside a vacancy. Only the nearest neighbours are listed, so longer bonds may be left out.", "In r²SCAN another spin lay about as low at a charge of +1. The hybrid wasn't run with that spin, so such a charge may be more stable than it seems here.", "The remaining notes are on the crystal's structure and ground state.", "In r²SCAN, a gap as narrow as this crystal's is often half the real one, or less."]}, "run_times": {"this_property": ["Our DFT code, r²SCAN DFPT permittivity and Born charges with their ground state (6 atoms, 162 k-points, further k-points of its own for the field's response): 27 s on 16 vCPUs (AMD EPYC).", "Our DFT code, RPA@r²SCAN dielectric matrix at one q-point with its ground state (6 atoms, 6 k-points, 1,318 empty bands, 150 eV screening cutoff): 20 s on 16 vCPUs (Intel Xeon).", "Our DFT code, DD-RSH-CAM single point (6 atoms, 135 k-points): 61 s on 16 vCPUs (AMD EPYC).", "Our DFT code, DD-RSH-CAM's screened stand-in single point with band energies (6 atoms, 135 k-points, bands at 6 k-points): 2.5 min on 16 vCPUs (AMD EPYC).", "Our DFT code, r²SCAN single point (6 atoms, 72 k-points): 6 s on 4 vCPUs (AMD EPYC).", "Our DFT code, HSE06 single point with band energies (6 atoms, 135 k-points, bands at 6 k-points): 2.0 min on 16 vCPUs (AMD EPYC).", "Our DFT code, r²SCAN single point with band energies (6 atoms, 144 k-points, bands at 4 k-points): 7 s on 4 vCPUs (AMD EPYC).", "Our DFT code, r²SCAN DFPT Γ-point phonons, permittivity and Born charges with their ground state (6 atoms, 162 k-points, further k-points of its own for the field's response): 33 s on 16 vCPUs (AMD EPYC).", "pydefect, finite-size charge corrections, 23 runs: 2 to 3 s each on 4 vCPUs (AMD EPYC), summing to 55 s.", "Its runs, timed or not, include those on the perfect crystal, and the semilocal search for the defect's structures."]}}